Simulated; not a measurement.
{"formula": "Mn3Si", "space_group": "Fm-3m", "property": "a calculation that gave no result", "of": {"calculation": "a search for hops in a learned potential", "settings": {"ion": "Mn", "by": "interstitial"}}, "method": {"name": "a search for hops in a learned potential, for the crystal as relaxed in r²SCAN", "program": "UPET 0.3.1, and the DFT code"}, "notes": ["The remaining notes are on the crystal's structure and ground state.", "A real form can lie above another if it is made at high pressure or temperature. DFT can also misrank two forms, as r²SCAN puts rutile above anatase, and hcp Co above bcc.", "r²SCAN can give a metal moments that are too large, or that the real one lacks, and can choose the wrong order.", "r²SCAN's large moments on Mn made several metals' volumes over 5% too large in our tests."], "caution": "The crystal's structure or ground state is in some doubt; see the notes after the results.", "structure": {"cell": {"a": 5.645}, "sites": [["Mn", "4a", 0, 0, 0], ["Mn", "8c", 0.25, 0.25, 0.25], ["Si", "4b", 0.5, 0.5, 0.5]], "relaxed_in": "r²SCAN", "starting_structure": "a measured one from the Crystallography Open Database"}, "ground_state": {"method": "r²SCAN", "program": "dft", "energy_above_hull_meV_per_atom": 80, "magnetic_order": "ferrimagnetic"}, "notes_on_the_results": {"notes": ["No barrier is given for interstitial Mn, since the search in the learned potential failed to reach the saddle of a hop that may decide the barrier. So DFT had no sound path to calculate. The search ran in the learned potential PET-OMat, in a supercell of 64 atoms that repeats every 9.8 Å, with the crystal's lattice held. The interstitial and its saddles were then relaxed again in a cell of 256 atoms (16.0 Å), whose energies are given. The interstitial can rest in several forms. Form A is a pair of Mn atoms 2.01 Å apart that share one Mn1 site. Form B, which is 0.39 eV higher, is a pair of Mn atoms 1.97 Å apart that share one Mn2 site. Energies are counted from the interstitial's lowest form. The interstitial's lowest hops are one from form A to form B, in which 3 atoms move together, by 1.00, 0.98 and 0.98 Å, with its saddle at 0.61 eV in the smaller cell; one from form B to form B, in which 3 atoms move together, by 1.76, 0.98 and 0.98 Å, at 0.79 eV; one from form B to form B, in which 3 atoms move together, by 1.42, 0.98 and 0.98 Å, at 0.79 eV; one from form A to form A, in which 3 atoms move together, by 1.98, 1.01 and 1.00 Å, at 1.05 eV in the smaller cell. A saddle that is given only for the smaller cell couldn't be followed into the larger. Of 16 candidate hops, 7 were followed to a saddle, and 3 of those proved to be several hops in a row. As the potential relaxes them, without DFT, the hops that it followed to a saddle cross the crystal in all three directions at 0.61 eV, which fails a check and may be far off. That figure doesn't count as a value. Halfway along, and roughly relaxed by the potential in the smaller cell, one hop whose saddle wasn't reached lies at 0.35 eV (though its saddle is probably over 0.46). The search broke down there, so that is no result. Its band had its highest image at 25.49 eV when given up, which is no result either. Every barrier, place, length and energy here, but the perfect crystal's, comes from structures that the learned potential relaxed and DFT didn't. Fixed settings of the search for hops, unless a run says otherwise: BFGS relaxes the defect's forms to 0.015 eV/Å or for 150 steps, whichever comes first. Each hop is first relaxed halfway along, in up to 5 of the roomiest ways past the atoms in between. Only hops that may bear on a barrier, and a few more, get a band, by one of those ways. Another way gets one only if its middle lies below that band's top, so a lower way can be missed. A band starts with 5 to 9 images between its ends, and has springs of 1 eV/Å² and the improved tangent. FIRE moves it to 0.3 eV/Å or for 25 steps, and then, with its top image climbing and looser limits for the others, to 0.04 eV/Å or for 80 steps. A band that passes a resting place is split there. A top image that hasn't settled is then moved on its own, by BFGS. A hop is given up if its ends relax to other places, if over 0.12 eV/Å is left on its top image, or if an atom jumps over 2.2 Å between images. In a larger cell BFGS relaxes each form and saddle to 0.01 eV/Å or for 110 steps, with a saddle kept from moving along its band. Any band still running 120 minutes into the search is stopped, and so is any relaxation at 180 minutes. Within one search, any second potential only recalculates the energies, with no atom moved, and its figures aren't given here.", "The remaining notes are on the crystal's structure and ground state.", "The crystal lies 80 meV per atom above another structure of this formula, one from our own calculations in space group I4/mmm."]}, "run_times": {"this_calculation": ["The learned potential PET-OMat, relaxations and nudged elastic bands for an interstitial's hops, then single points of the smaller cell in MACE-MPA-0 (65 atoms, at least 7 paths, minima and saddles relaxed again with 257 atoms): 14 min on 16 vCPUs (AMD EPYC)."]}}